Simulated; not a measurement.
{"formula": "LiTlNpS3", "space_group": "Cmcm", "property": "Bader charges", "method": {"name": "r²SCAN, with Bader's analysis of the density", "program": "our DFT code", "known_error": "In our tests on over 100 crystals, our DFT code's and VASP's mean charges of an element differed by 0.01 e in the median, and by about 0.3 e at most, in perchlorates, where our DFT code's match a calculation with all the electrons."}, "notes": ["Sites are numbered by element in the order of the structure's list, and are given only where an element's atoms differ by 0.05 e or more.", "A Bader charge is not an oxidation state: in a salt it's usually smaller, and in an alloy it also counts how the atoms share the space.", "Our own script averages the atoms' charges, and gives any maximum of the density on a bond between two like atoms of a non-metal or metalloid to those atoms.", "The values leave out spin–orbit coupling.", "The remaining notes are on the crystal's structure and ground state.", "A partly filled 5f shell has several states in r²SCAN, and a calculation can end in one that is up to 0.1 eV per atom above the lowest, with another gap and another ranking of the magnetic orders.", "The ground state's moments on neptunium are the spins alone, without the orbital moments that spin–orbit coupling brings. The real moments on neptunium, and their order, may be quite different, or they may vanish.", "r²SCAN puts the filled 5f levels of neptunium too high and the empty ones too low, so the real gap may be much wider than r²SCAN's.", "The ground state's two gaps alone don't show whether spin–orbit coupling has inverted the bands.", "r²SCAN can choose the wrong magnetic order, or give one to a crystal that really has none."], "structure": {"cell": {"a": 4.066, "b": 13.669, "c": 10.596}, "sites": [["Li", "4c", 0, 0.451, 0.25], ["Tl", "4c", 0, 0.7278, 0.25], ["Np", "4a", 0, 0, 0], ["S", "4c", 0, 0.05, 0.25], ["S", "8f", 0, 0.3754, 0.047]], "relaxed_in": "r²SCAN", "starting_structure": "a calculated one from the Open Quantum Materials Database"}, "values": {"mean_charges_e": {"Li": 0.87, "Tl": 0.66, "Np": 2.04, "S": -1.19}, "charges_of_unlike_sites_e": {"S1": -1.26, "S2": -1.16}, "mean_basin_volumes_Å3": {"Li": 3.4, "Tl": 31.3, "Np": 19.3, "S": 31.1}}, "ground_state": {"method": "r²SCAN", "program": "our DFT code", "energy_above_hull_meV_per_atom": 3, "magnetic_order": "antiferromagnetic"}, "run_times": {"this_property": ["Our DFT code, r²SCAN single point with Bader charges (24 atoms, 80 k-points, spin-polarised): 4.3 min on 16 vCPUs (Intel Xeon)."]}}